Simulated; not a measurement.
{"formula": "CaGa4", "space_group": "C2/m", "property": "plasma frequency and Fermi velocity", "method": {"name": "r²SCAN", "program": "The DFT code and BoltzTraP2 26.3.1", "known_error": "In our tests on 28 metals, its plasma frequencies missed the measured ones by 13% in the median and were mostly too high, most of all in the magnets Fe and FeSn, at 1.7 and 2.6 times the measured."}, "notes": ["BoltzTraP2 interpolated the bands from 1587 irreducible k-points. The sums over the Fermi surface are at 300 K, without spin–orbit coupling. The plasma frequency is Drude's, unscreened. All electrons are taken to have one mean free path λ, which isn't calculated. Correlations that make electrons heavier are left out."], "caution": "Some of these results are doubtful; see the notes after them.", "values": {"plasma_frequency_eV": 3.19, "rms_fermi_velocity_1e5_m_per_s": 7.21, "resistivity_times_mean_free_path_1e-16_ohm_m2": 38.6, "lowest_plasma_frequency_eV": 2.33, "highest_plasma_frequency_eV": 3.6, "resistivity_times_mean_free_path_along_best_axis_1e-16_ohm_m2": 32.0, "resistivity_times_mean_free_path_along_worst_axis_1e-16_ohm_m2": 64.8}, "structure": {"cell": {"a": 6.147, "b": 6.092, "c": 6.07, "beta": 119.13}, "sites": [["Ca", "2a", 0, 0, 0], ["Ga", "4h", 0, 0.2313, 0.5], ["Ga", "4i", 0.4049, 0, 0.7689]], "relaxed_in": "r²SCAN", "starting_structure": "a calculated one from the Materials Project"}, "ground_state": {"method": "r²SCAN", "program": "dft", "energy_above_hull_meV_per_atom": 0, "magnetic_order": "none"}, "notes_on_the_results": {"notes": ["The plasma frequency is 3.60 eV along a, 3.48 along b and 2.33 normal to the ab plane, with a root mean square of 3.19.", "The resistivity times λ is 32.0 × 10⁻¹⁶ Ω m² along b, 32.1 along a and 64.8 normal to the ab plane, with a harmonic mean of 38.6.", "These figures aren't quite converged: between the two densest k-meshes that were used, the lowest, the middle and the highest plasma frequency differ by 0.06, 0.19 and 0.14 eV, and their root mean square by 4%."]}, "run_times": {"this_property": ["r²SCAN single point with band energies (5 atoms, 567 k-points, bands at 221 k-points): 10 s on 4 vCPUs (AMD EPYC).", "r²SCAN single point with band energies, 4 runs (5 atoms, 567 k-points): from 4 s (bands at 320 k-points) to 12 s (bands at 1,587 k-points) on 16 vCPUs, summing to 30 s.", "BoltzTraP2, band interpolation and Boltzmann transport, 3 runs (5 atoms, 4 bands): from 9 s (221 irreducible k-points) to 15 s (1,587 irreducible k-points) on 4 vCPUs (Intel Xeon), summing to 34 s.", "Together these used 11 vCPU-minutes."]}}